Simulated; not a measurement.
{"step": "O3* → O2* + O*", "covered_by": "Me-amd*, 4 in the cell, or 2.4 a nm²", "abbreviations": {"Me-amd": "N,N'-dimethylacetamidinate, C4H9N2"}, "face": "Ru(10-15)", "about": "Part of a network of reactions for the thermal atomic layer deposition of Ru on itself. The slab was cut from the crystal at rev-vdW-DF2's lattice (a = 2.711, c = 4.276 Å), and is 7.2 Å thick, with its lowest 50% of atoms held. It has narrow (0001) terraces, between steps of both close-packed sorts. In rev-vdW-DF2's tests of this slab with Cl, CO and an adatom, a finer k-mesh than the energies' moved an energy of adsorption by up to 0.01 eV (0.6%), a wider cell (where the site was the same) by 0.01 eV (0.6%), and more held layers by 0.13 eV (7.0%), where the percentages are of those energies' mean size.", "method": "Plane-wave PAW DFT in our DFT code. rev-vdW-DF2 made the structures and vibrations, from starts that learned potentials proposed, and r²SCAN+rVV10, optB88-vdW and RPBE are single points on those structures. optB88-vdW is close kin to rev-vdW-DF2, so their agreement shows little. RPBE has no dispersion, so it binds large fragments too weakly, to the slab and to each other. A star marks what is adsorbed. Energies are electronic, with no zero-point energy unless they say so. PET-MAD ran with D3 dispersion. The slab is Ru100, with its lowest 50 atoms held, in a cell of 1.69 nm² by 25 Å, with a dipole correction. Its k-mesh is 2×2 shifted for structures and 2×2 shifted for energies, which are extrapolated from a Gaussian smearing of 0.2 eV. Each energy had a search for lower electronic states. rev-vdW-DF2's also tested for a magnet, and the other methods have spin only where it found one. In a bond or a structure the slab's atoms are marked (s) and the layer's (l), and z is from the slab's highest atom under the layer alone. Atoms count as bonded within 1.22 times the sum of their covalent radii plus 0.1 Å, and hollows of different stacking aren't told apart. Wavenumbers are with the slab held still, so by the reduced mass the stretch of a bond to one of its atoms is too low, by up to about half where that atom is much the lighter. The layer is held still too, so the stretch of a heavy atom's bond to one of its light atoms can be several times too low. The layer's copies are spectators, and whatever the equation names is added to them. Every structure has that same count, which stay whole on the slab but are arranged anew, and its energy is taken against the layer alone, as its own search arranged it, which needn't be the lowest way. What is added can squeeze the spectators into the rest of a small cell, which can cost more than on a wide face at this coverage. Only a metal atom that is added, bare or in a complex, may bond to spectators, and not if one of its ligands is their like. Any other bond to one counts as another species, and so as another step. Whether such a layer would form, or last at a process's temperature, isn't tested here. Each reactant and product is at its lowest found, in a cell of its own with the whole layer. But O3* was sought by landing the free molecule, so a lower form may lie behind a barrier. A path may pass through such a form, and the values still count from the given one.", "the_layer_alone_in_rev-vdW-DF2": {"copies_by_their_bonds": {"N to 1 Ru (×2)": 4}}, "search": "The learned potential PET-MAD began 18 scans and 40 guesses with the bonds half made, tried tops in 112 further arrangements of the spectators, and refined the lowest. DFT tried 3 of its lowest paths, and a lower one may exist. Moves between sites, of the spectators too, are taken to be faster than the step.", "known_errors": ["Against 15 barriers of small molecules on Ru, Rh, Ir and NiAl, derived from measurements (three are those of functionals that match molecular beams, one of them RPBE), the mean absolute error was 0.41 eV (46% of the mean size) in rev-vdW-DF2, 0.50 (55%) in r²SCAN+rVV10, 0.35 (39%) in optB88-vdW and 0.16 (18%) in RPBE. On average rev-vdW-DF2 put the 7 from the gas 0.56 eV (77%) too low, the 5 splittings on the surface 0.29 eV (31%) too low and the 3 recombinations 0.28 eV (22%) too high. In rev-vdW-DF2, 29 differences between them of over 0.2 eV (0.87 on average) were 58% off, and 86% had the right sign. So rev-vdW-DF2 missed our pass mark (0.2 eV and 25%, with differences under 50% off and 85% right in sign). RPBE met it. Trends between faces are barely tested. No measured case had a halogen, a precursor or a large ligand, or was on Mo or a silicide.", "That check is of clean faces. Among spectators only two values were checked, water's binding among O on Ru and CO's barrier to burning among O on Rh (with 0.44 of a layer, against the measured 0.5), and the mean absolute error was 0.18 eV (20% of the mean size) in rev-vdW-DF2, 0.33 (37%) in r²SCAN+rVV10, 0.18 (21%) in optB88-vdW and 0.27 (30%) in RPBE. These are too few for a pass.", "A lower arrangement may exist. A fragment that is no step's reactant has seldom had such a start.", "Of 161 random states and tops on covered faces, a search twice as long from another seed found one lower by over 0.1 eV for 29 (18%), by 1.12 eV at most, and only a higher one for 25. It found one for 1 of the 2 that had none.", "In 14 random cases with no spin in the narrower cells, VASP's r²SCAN+rVV10 gave the saddles' heights over their two ends within 0.008 eV of this program's on average (1.0% of their mean size), and 0.04 eV at worst."], "outcome": "On the lowest proposed path DFT found no saddle, and its start relaxed straight to the products. The top is no stationary point: DFT relaxed it with its reacting coordinates held where PET-MAD's path was highest, and with springs on any other bond within the adsorbate that was about to part.", "top_above_the_free_molecule_eV": {"covered": {"rev-vdW-DF2": -3.72, "r²SCAN+rVV10": -4.16, "optB88-vdW": -3.81, "RPBE": -2.01, "range": "2.15 eV, 63% of their mean size (0.44 eV without RPBE)", "signs": "agree"}}, "top_above_the_products_eV": {"covered": {"rev-vdW-DF2": 3.03, "r²SCAN+rVV10": 3.3, "optB88-vdW": 2.87, "RPBE": 2.33, "range": "0.97 eV, 34% of their mean size (0.43 eV without RPBE)"}}, "rates": {"about": "By transition-state theory, at kT/h over the highest in free energy of the top and the two sides, with no tunnelling, diffusion or count of equivalent paths. Where two fragments meet, a constant is per site, and is to be multiplied by both coverages. The adsorbate's atoms vibrate harmonically on a rigid slab, with imaginary modes and those under 50 cm⁻¹ raised to that, which understates the entropy of what is loosely bound. They leave out the layer's own vibrations and the entropy of its arrangements. The reactants apart have no energy here, so no rise to them is counted.", "°C": [200, 300, 400], "backward": {"rev-vdW-DF2_zero_point_change_to_the_top_eV": -0.02, "rev-vdW-DF2_prefactor_over_the_top_at_300_°C_per_s": "5.3e+12", "log10_rate_constant_per_s": {"rev-vdW-DF2": [-19.3, -13.7, -9.7], "r²SCAN+rVV10": [-22.2, -16.1, -11.8], "optB88-vdW": [-17.7, -12.3, -8.6], "RPBE": [-11.9, -7.5, -4.5], "range": [10.3, 8.6, 7.3], "range_without_RPBE": [4.5, 3.8, 3.2]}}}, "in_rev-vdW-DF2": {"apart": {"O*": "O to 2 Ru", "O2*": "O to 1 Ru (×2)"}, "along_the_path": {"top": {"eV_against_the_top_on_the_structures_mesh": 0.0, "parting_O1–O2_Å": 1.62, "bonded": "O to 2 Ru (×2)"}, "after": {"eV_against_the_top_on_the_structures_mesh": -2.48, "parting_O1–O2_Å": 5.19, "bonded": "O to 3 Ru; O to 1 Ru; O to 2 Ru"}}, "at_the_top": {"bonds_to_the_slab_Å": {"O1–Ru(s)": [2.08, 2.14], "O3–Ru(s)": [2.24, 2.26]}, "own_bonds_Å": {"O1–O2": 1.62, "O2–O3": 1.39}, "bader_charge_e": -1.24, "bader_charges_e": {"O1": -0.6, "O2": -0.16, "O3": -0.48}, "work_function_eV": {"the_layer_alone": 2.95, "with_it": 3.0}, "wavenumbers_cm-1": "332i 149 168 236 271 331 359 487 771", "to_the_nearest_spectators_Å": ["O3–H(l) 2.29", "O2–H(l) 2.41", "O1–C(l) 2.88"], "structure_Å": "O1 0.00 0.00 0.53; O2 0.51 -1.20 1.50; O3 1.16 -2.13 0.70; Ru(s) -1.39 -0.57 -0.92; Ru(s) 1.73 1.12 -0.06; Ru(s) -0.08 -2.99 -0.95; Ru(s) 3.10 -1.25 -0.06; H(l) 2.66 -2.86 2.27; H(l) -1.31 -1.23 3.07; C(l) 0.25 2.05 2.54"}}, "notes": ["O3* has no energy on this layer, as no state was found in which both stay whole, with no bond between them that would count as another species.", "On the clean face's lowest proposed path DFT found no saddle, as it only falls towards the products, so there is no top to compare.", "Some of the clean face's values are from a cell of another width."], "doubts": ["Some of these results are doubtful; see the notes after them."], "notes_on_the_results": {"doubts": ["In rev-vdW-DF2 4 of 6 starts of O2* didn't stay as they were. The lowest of those became 2 O*, 2.53 eV below the given state, which may be short-lived.", "On PET-MAD 20 of 56 starts of O2* broke up, so it may split where it reaches the slab, as most of those starts put it in a ready hole in the layer. Its state is only the lowest that stayed whole.", "In rev-vdW-DF2 2 of 3 starts of O2* on the clean face didn't stay as they were. The lowest of those became 2 O*, 2.82 eV below the given state, which may be short-lived.", "On PET-MAD 13 of 40 starts of O2* on the clean face broke up, so it may split as it lands. Its state is only the lowest that stayed whole."]}, "run_times": ["a search for a fragment's layers with the learned potential PET-MAD (220 atoms): 7,335 s on 16 vCPUs (AMD EPYC).", "anneals by molecular dynamics, and relaxations with a learned potential, and not DFT (160 atoms): 135 s on one shared H100.", "relaxations with a learned potential, and not DFT (160 atoms): 3 s on one shared H100.", "rev-vdW-DF2 relaxation of a slab in our DFT code, 4 runs (160 atoms): 774 to 1,105 s each on 16 vCPUs (AMD EPYC).", "rev-vdW-DF2 single point on a slab in our DFT code, with a search for lower electronic states, 3 runs (160 to 163 atoms): 194 to 3,307 s each on 16 vCPUs (AMD EPYC, Intel Xeon).", "a search for a fragment's poses with the learned potential PET-MAD (103 atoms): 1,063 s on 16 vCPUs (AMD EPYC).", "a search for a step's saddles with the learned potential PET-MAD, 2 runs (103 to 163 atoms): 2,636 to 7,584 s each on 16 vCPUs (Intel Xeon).", "a search for a fragment's poses among spectators with the learned potential PET-MAD (163 atoms): 2,235 s on 16 vCPUs (AMD EPYC).", "rev-vdW-DF2 search for a saddle and its ends in our DFT code, with the learned potential PET-MAD choosing the steps (163 atoms): 12,019 s on 16 vCPUs (Intel Xeon).", "r²SCAN+rVV10 single point on a slab in our DFT code, with a search for lower electronic states, 2 runs (160 to 163 atoms): 316 to 591 s each on 16 vCPUs (AMD EPYC, Intel Xeon).", "optB88-vdW single point on a slab in our DFT code, with a search for lower electronic states, 2 runs (160 to 163 atoms): 80 to 103 s each on 16 vCPUs (AMD EPYC, Intel Xeon).", "RPBE single point on a slab in our DFT code, with a search for lower electronic states, 2 runs (160 to 163 atoms): 51 to 101 s each on 16 vCPUs (AMD EPYC, Intel Xeon).", "rev-vdW-DF2 force constants of an adsorbate by finite differences in our DFT code (163 atoms): 1,227 s on 16 vCPUs (Intel Xeon)."]}